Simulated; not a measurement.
{"formula": "Cr4OF11", "space_group": "P2", "property": "band gap and magnetic moments under pressure", "method": {"name": "r²SCAN+U (U = 1 eV on Cr), from cells of slightly less and more volume with the shape and atoms relaxed, at 0 K", "program": "dft", "known_error": "In our tests of r²SCAN on nine mostly stiff crystals without moments, the gap's dE/d ln V was on average 1.0 eV from the measured one and its dE/dP 7 meV per GPa, though a soft crystal's error per GPa can be many times that, and those tests say nothing of a magnet's slopes."}, "notes": ["The remaining notes are on the crystal's structure and ground state.", "In our tests on five chlorides and bromides, the gap in r²SCAN with a U was up to 1.5 eV too narrow. We have tested no fluoride, whose gap may be several eV too narrow.", "r²SCAN+U can choose the wrong magnetic order, or give one to a crystal that really has none."], "caution": "Some of these results are doubtful; see the notes after them.", "structure": {"cell": {"a": 5.251, "b": 4.929, "c": 7.094, "beta": 95.22}, "sites": [["Cr", "2e", 0.0004, 0, 0.2375], ["Cr", "2e", 0.4992, 0.4951, 0.7498], ["O", "1a", 0, 0.126, 0], ["F", "1b", 0, 0.8792, 0.5], ["F", "1c", 0.5, 0.3557, 0], ["F", "1d", 0.5, 0.6328, 0.5], ["F", "2e", 0.1838, 0.6791, 0.1838], ["F", "2e", 0.1845, 0.3106, 0.6853], ["F", "2e", 0.315, 0.1803, 0.3164], ["F", "2e", 0.3152, 0.8107, 0.8175]], "relaxed_in": "r²SCAN+U (U = 1 eV on Cr)", "starting_structure": "a calculated one from the Alexandria database"}, "values": {"gap_slope_with_pressure_meV_per_GPa": -8.6, "gap_slope_with_log_volume_eV": 0.39, "least_direct_gap_slope_with_log_volume_eV": null, "log_moment_slope_with_log_volume": 0.06, "hydrostatic_bulk_modulus_GPa": 46.0}, "ground_state": {"method": "r²SCAN+U", "program": "dft", "energy_above_hull_meV_per_atom": 30, "band_gap_eV": 0.91, "magnetic_order": "ferromagnetic", "kind_of_order_is_decided_in_this_method": false}, "notes_on_the_results": {"notes": ["With 2% less and more volume (steps of 0.02 in ln V), and the shape and atoms relaxed, in the same magnetic order, the pressure changes by +0.98 and −0.86 GPa, which is a bulk modulus of 46.0 GPa. Each 1% of volume changes a by 0.17%, b by 0.48% and c by 0.30%, and the angles too.", "The r²SCAN+U gap changes by −8 meV when squeezed and by +7 meV when stretched, so dE/d ln V is 0.39 eV and dE/dP is −8.6 meV per GPa.", "The least direct gap is given no slope, since the cell folds the bands of a smaller one.", "The integral of the spin density's size, which is 0.76 μB per atom, changes by −0.12% when squeezed and by +0.12% when stretched, so d ln m/d ln V is 0.06. The net moment doesn't change.", "A slope of under 1 eV in the volume is within the method's error, so even its sign is unsure.", "The remaining notes are on the crystal's structure and ground state.", "The magnetic order is undecided, since the lowest states are too close to rank with confidence."]}, "run_times": {"this_property": ["r²SCAN+U relaxation in a fixed cell, 7 runs (16 atoms, 200 k-points, spin-polarised): from 25 s (3 steps) to 93 s (5 steps) on 16 vCPUs, summing to 6.2 min.", "r²SCAN+U single point with band energies, 3 runs (16 atoms, 200 k-points, bands at 55 k-points, spin-polarised): 30 to 35 s each on 16 vCPUs (Intel Xeon), summing to 96 s.", "Together these used 2.1 vCPU-hours."]}}